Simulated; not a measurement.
{"film": "amorphous In–Ga oxide (In:Ga = 1:5)", "defect": "an oxygen vacancy", "method": "Plane-wave PAW DFT in VASP 6.6.1, with the potentials In_d, Ga_d_GW, Zn, O and H, at 450 eV, in a periodic amorphous cell of about 72 metal atoms, made self-consistent at the one k-point (¼, ¼, ¼). Each run begins with a rough one in PBEsol, which in a charged cell gives a BRMIX warning, as it starts from neutral atoms. Every run is a single point at a structure that r²SCAN relaxed in our DFT code, in a cell that a learned potential had quenched. A defect's structure is a minimum from a search about one site. It needn't be the lowest there, nor its charge the stable one. The cell has one defect for about 100 O, and a uniform background cancels any charge. Its O are matched to the perfect film's by the least movement, which also names any vacant site, and a distance from the defect is from the nearest of that site and its H. r²SCAN and LAK are meta-GGAs, and HSE06 is a screened hybrid. A quadrupole coupling, as NMR sees it, is C_Q = eQV_zz/h, where V_zz is the largest principal value in size of the electric field gradient at the nucleus, with the atoms at rest and no spin. η is that tensor's asymmetry, from 0 to 1, and near 1 the sign of C_Q means little. Q is 2.85783 for ²H, −25.58 for ¹⁷O, 772 for ¹¹⁵In, 107 for ⁷¹Ga and 122 for ⁶⁷Zn, in mb (Pyykkö, Mol. Phys. 116, 1328, 2018), the last good to 8%. The cores are frozen, so their polarisation is left out. The atoms described are any H, any hydroxyl's O, the nearest metal to any H on metal and, where electrons are trapped, the nearby metal or pair of metals whose spheres gain most s electrons in r²SCAN. Beside an H, those must also match the metals that hold the electrons in our DFT code. If that leaves no O or no metal, the most changed one is added, which is that within 4 Å whose 1s level the defect moves most, up or down. In, Ga and Zn count as bonded to O within 2.65, 2.35 and 2.5 Å, and to H within 2.45, 2.2 and 2.25, and H to O within 1.3.", "film's_making": "The film is modelled by 8 cubic, periodic and stoichiometric cells of 180 atoms, with no surface and no hydrogen of their own. A learned potential cooled each from a melt, at 10 K/ps from 1,900 to 700 K, at no pressure. r²SCAN relaxed the cells to zero pressure, though a cube keeps a shear stress of about 1 GPa, and aged them: it put a vacancy (neutral, and +2) or a proton at each O, or a hydride beside each metal atom, relaxed, undid that and relaxed again, and kept any form that was over 0.04 eV lower with no O–O or metal–metal bond. A wider search can still find lower ones. A sputtered or ALD film isn't made so, and its structure may differ.", "known_errors": "Against PySCF's r²SCAN with all electrons in 11 small molecules, the gradients at In, Ga and Zn were on average 10 to 12% too small with the usual potentials, and 2 to 4% with semicore ones, which free the next s and p shells. With either they were about 4% too small at O, and 3% too large at H. In four cells of amorphous InGaZnO₄, semicore potentials raised In's by 10%, Ga's by 9% and Zn's by 4%. No value here is corrected for that. In five defects' cells with the usual potentials, a cutoff of 600 eV or four k-points moved an element's in r²SCAN by under 1% on average. No larger cell was tried, and no second code has repeated a film.", "lab_check": "Against seven measured couplings of Zn, Ga and O in crystalline oxides and hydroxides, r²SCAN's median miss was 20%, which misses our bar of 15%, LAK's 20% and HSE06's 18%. r²SCAN's were 20 to 26% too small at three Ga, 43% at the one Zn, and up to 17% too large at three O. With semicore potentials, which we tried afterwards, its median miss was 18%. We found none at In or H, or in a film.", "series": "Quadrupole couplings: oxygen vacancies in amorphous In–Ga oxide (In:Ga = 1:5)", "cell": {"name": "cell 6, site 110", "atoms_with_no_defect": "In12 Ga60 O108", "side_Å": 13.13, "film's_density_g/cm³": 5.5}, "charge": "+2", "metals_about_the_vacant_site_in_the_perfect_film": "InGa2", "atoms_within_4_Å_of_the_defect_or_described_below,_by_their_numbers_in_this_cell,_xyz_in_Å": "the vacant site: 0.00 0.00 0.00; O 82: 0.83 -2.31 -0.18; Ga 18: 0.14 -1.96 1.59; In 0: 1.88 -1.12 -1.53; O 98: -1.42 0.41 -2.35; O 84: -1.93 -1.83 -0.93; O 120: 1.69 -0.94 2.17; O 150: 1.25 0.45 -2.67; O 124: 0.62 2.38 1.95; O 95: -0.65 -0.94 2.98; O 141: -2.03 2.59 0.38; O 168: -2.99 -0.39 1.51; In 5: -1.54 2.46 -1.82; O 160: 0.44 3.39 -0.87; Ga 39: -2.96 -0.61 -1.89; O 118: 0.19 -2.03 -2.95; O 76: 3.51 -0.80 -0.20; Ga 38: -3.34 1.27 0.83; Ga 27: -0.97 -3.07 -1.82; Ga 23: -0.34 -0.17 -3.69; O 147: -1.34 -3.17 1.44; Ga 43: -1.18 2.87 2.12; Ga 21: 1.46 3.57 0.67; O 88: -3.69 0.86 -1.01; Ga 70: 3.31 -1.53 1.57; Ga 16: -2.26 -0.12 3.29", "about_this_form": ["The film doesn't go back once this defect is undone, so its changes include a lasting rearrangement."], "nuclei": [{"nucleus": "¹⁷O of atom 147", "is": "the most changed O within 4 Å", "neighbours_(and_how_many_O_each_metal_has)": "Ga at 1.86 Å (4 O), Ga at 1.91 Å (5 O), In at 2.14 Å (6 O)", "from_the_defect_Å": 3.73, "in_the_perfect_film": "Ga at 1.85 Å (5 O), Ga at 1.87 Å (4 O), In at 2.16 Å (5 O)", "moved_from_there_Å": 0.55, "in_the_perfect_film_in_r²SCAN": {"C_Q_MHz": 5.49, "η": 0.37}, "C_Q_MHz": {"r²SCAN": 4.59, "LAK": 4.27, "HSE06": 4.8}, "η": {"r²SCAN": 0.27, "LAK": 0.29, "HSE06": 0.23}}, {"nucleus": "¹¹⁵In of atom 0", "is": "the most changed metal within 4 Å", "neighbours": "O at 2.04, 2.09, 2.13, 2.13 and 2.39 Å; nearest metal Ga at 3.12 Å", "from_the_defect_Å": 2.67, "in_the_perfect_film": "O at 2.05, 2.11, 2.14, 2.14, 2.25 and 2.48 Å; nearest metal Ga at 3.11 Å", "moved_from_there_Å": 0.73, "in_the_perfect_film_in_r²SCAN": {"C_Q_MHz": -235, "η": 0.56}, "C_Q_MHz": {"r²SCAN": -243, "LAK": -239, "HSE06": -256}, "η": {"r²SCAN": 0.6, "LAK": 0.59, "HSE06": 0.6}}], "other_atoms_within_4_Å": {"columns": "the atom (and its neighbours), its distance from the defect in Å, C_Q in MHz in the perfect film in r²SCAN, the same here in r²SCAN, LAK and HSE06, and η here in r²SCAN", "rows": ["O 82 (InGa2, was InGa3) 2.46 -2.35 5.14 5.01 5.26 0.42", "Ga 18 (5 O) 2.53 -20.3 34.4 34.6 35.4 0.22", "O 98 (InGa2) 2.77 6.12 6.32 5.92 6.52 0.27", "O 84 (InGa2) 2.82 5.92 5.20 4.85 5.38 0.66", "O 120 (Ga3) 2.90 6.17 4.45 4.13 4.54 0.40", "O 150 (InGa2) 2.98 5.23 4.88 4.55 5.08 0.34", "O 124 (Ga3) 3.14 5.96 6.25 5.93 6.37 0.14", "O 95 (Ga3) 3.19 4.29 5.32 4.97 5.53 0.69", "O 141 (In2Ga2) 3.32 -2.07 2.82 2.57 3.00 0.27", "O 168 (InGa2) 3.37 5.10 5.27 4.80 5.55 0.48", "In 5 (6 O) 3.43 -179 -150 -149 -158 0.75", "O 160 (InGa2, was Ga2) 3.53 -4.84 5.08 4.64 5.33 0.60", "Ga 39 (5 O) 3.57 -10.1 11.1 11.2 11.3 0.52", "O 118 (InGa3) 3.59 3.37 3.27 3.16 3.36 0.12", "O 76 (InGa2) 3.61 5.70 6.61 6.13 6.86 0.51", "Ga 38 (5 O) 3.67 11.3 -16.8 -17.0 -17.6 0.81", "Ga 27 (4 O, was 5 O) 3.69 -20.2 -26.4 -26.5 -27.4 0.80", "Ga 23 (5 O) 3.71 23.5 15.2 15.3 15.8 0.96", "Ga 43 (5 O, was 4 O) 3.76 11.5 17.3 17.5 17.8 0.49", "Ga 21 (4 O) 3.91 -19.1 22.5 22.4 23.4 0.75", "O 88 (Ga3, was InGa3) 3.93 5.32 5.40 5.11 5.54 0.17", "Ga 70 (4 O) 3.97 -15.0 8.4 8.4 8.7 0.41", "Ga 16 (5 O) 3.99 -13.7 7.8 7.8 8.2 0.35"]}, "run_times": ["r²SCAN ground state, with core levels and field gradients, in VASP, 2 runs (179 to 180 atoms): 523 to 748 s each on 16 vCPUs (Intel Xeon).", "LAK ground state, with core levels and field gradients, in VASP (179 atoms): 664 s on 16 vCPUs (Intel Xeon).", "HSE06 ground state, with core levels and field gradients, in VASP (179 atoms): 3,097 s on 16 vCPUs (AMD EPYC)."]}